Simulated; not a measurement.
{"formula": "C6H14N8O4S2", "space_group": "C2/c", "property": "electric field gradients and quadrupole couplings", "method": {"name": "r²SCAN+rVV10", "program": "dft", "known_error": "In our tests on 74 crystals, 83 quadrupole couplings of various elements lay typically 10% from the measured ones, and within 25% four times in five, though small ones can be far off."}, "notes": ["The gradients are for atoms at rest. Vzz is the tensor's principal value of largest size. A coupling is the size of eQVzz/h, for the isotope's tabulated quadrupole moment Q (Stone, IAEA, INDC(NDS)-0833, 2021). A site's number counts its element's sites in the structure's order.", "Our tests had no ²H, and no ¹⁴N in a molecule. Where water or a CH₃, NH₃ or NH₄ group turns, a measured coupling is an average, and can be far smaller.", "The remaining notes are on the crystal's structure and ground state.", "In a crystal of molecules, the gap in r²SCAN+rVV10 was typically 35 to 45% narrower than by G₀W₀ in our tests."], "caution": "Some of these results are doubtful; see the notes after them.", "structure": {"cell": {"a": 10.229, "b": 12.028, "c": 10.678, "beta": 98.17}, "sites": [["C", "8f", 0.0845, 0.1743, 0.0724], ["C", "8f", 0.1354, 0.3756, 0.1011], ["C", "8f", 0.2334, 0.3102, 0.5194], ["H", "8f", 0.0578, 0.0089, 0.1059], ["H", "8f", 0.0856, 0.346, 0.9156], ["H", "8f", 0.1208, 0.0888, 0.2382], ["H", "8f", 0.1301, 0.4876, 0.9606], ["H", "8f", 0.1587, 0.2542, 0.2354], ["H", "8f", 0.1846, 0.4234, 0.283], ["H", "8f", 0.1936, 0.4711, 0.6669], ["O", "8f", 0.1737, 0.3717, 0.4354], ["O", "8f", 0.2323, 0.1629, 0.3668], ["N", "8f", 0.0908, 0.0834, 0.1435], ["N", "8f", 0.1157, 0.4053, 0.9814], ["N", "8f", 0.1244, 0.2683, 0.1408], ["N", "8f", 0.1682, 0.45, 0.1913], ["S", "8f", 0.0324, 0.17, 0.9155]], "relaxed_in": "r²SCAN+rVV10", "starting_structure": "a calculated one from the Materials Cloud three-dimensional crystals database, as copied in the data set Massive Atomic Diversity"}, "values": {"sites": {"C1": {"Vzz_1e21_V_per_m2": 2.73, "asymmetry": 0.8}, "C2": {"Vzz_1e21_V_per_m2": 2.49, "asymmetry": 0.64}, "C3": {"Vzz_1e21_V_per_m2": 3.88, "asymmetry": 0.29}, "H1": {"Vzz_1e21_V_per_m2": 3.19, "asymmetry": 0.18, "isotope": "2H", "quadrupole_coupling_size_MHz": 0.22, "highest_NQR_line_MHz": 0.175}, "H2": {"Vzz_1e21_V_per_m2": 3.2, "asymmetry": 0.19, "isotope": "2H", "quadrupole_coupling_size_MHz": 0.221, "highest_NQR_line_MHz": 0.176}, "H3": {"Vzz_1e21_V_per_m2": 3.25, "asymmetry": 0.18, "isotope": "2H", "quadrupole_coupling_size_MHz": 0.224, "highest_NQR_line_MHz": 0.178}, "H4": {"Vzz_1e21_V_per_m2": 2.69, "asymmetry": 0.22, "isotope": "2H", "quadrupole_coupling_size_MHz": 0.186, "highest_NQR_line_MHz": 0.15}, "H5": {"Vzz_1e21_V_per_m2": 2.57, "asymmetry": 0.29, "isotope": "2H", "quadrupole_coupling_size_MHz": 0.178, "highest_NQR_line_MHz": 0.146}, "H6": {"Vzz_1e21_V_per_m2": 2.96, "asymmetry": 0.21, "isotope": "2H", "quadrupole_coupling_size_MHz": 0.205, "highest_NQR_line_MHz": 0.164}, "H7": {"Vzz_1e21_V_per_m2": 2.82, "asymmetry": 0.21, "isotope": "2H", "quadrupole_coupling_size_MHz": 0.195, "highest_NQR_line_MHz": 0.157}, "O1": {"Vzz_1e21_V_per_m2": -12.8, "asymmetry": 0.52, "isotope": "17O", "quadrupole_coupling_size_MHz": 7.95, "highest_NQR_line_MHz": 2.28}, "O2": {"Vzz_1e21_V_per_m2": -12.0, "asymmetry": 0.61, "isotope": "17O", "quadrupole_coupling_size_MHz": 7.43, "highest_NQR_line_MHz": 2.1}, "N1": {"Vzz_1e21_V_per_m2": -6.58, "asymmetry": 0.44, "Vzz_axis": "at 88° to the line to its nearest atom, an H", "isotope": "14N", "quadrupole_coupling_size_MHz": 3.25, "highest_NQR_line_MHz": 2.8}, "N2": {"Vzz_1e21_V_per_m2": -6.55, "asymmetry": 0.54, "Vzz_axis": "at 90° to the line to its nearest atom, an H", "isotope": "14N", "quadrupole_coupling_size_MHz": 3.24, "highest_NQR_line_MHz": 2.86}, "N3": {"Vzz_1e21_V_per_m2": -7.83, "asymmetry": 0.48, "Vzz_axis": "at 88° to the line to its nearest atom, an H", "isotope": "14N", "quadrupole_coupling_size_MHz": 3.87, "highest_NQR_line_MHz": 3.36}, "N4": {"Vzz_1e21_V_per_m2": -6.79, "asymmetry": 0.53, "Vzz_axis": "at 86° to the line to its nearest atom, an H", "isotope": "14N", "quadrupole_coupling_size_MHz": 3.36, "highest_NQR_line_MHz": 2.96}, "S": {"Vzz_1e21_V_per_m2": 21.2, "asymmetry": 0.59, "isotope": "33S", "quadrupole_coupling_size_MHz": 35.6, "highest_NQR_line_MHz": 18.8}}}, "ground_state": {"method": "r²SCAN+rVV10", "program": "dft", "energy_above_hull_meV_per_atom": 60, "magnetic_order": "none"}, "notes_on_the_results": {"notes": ["By Löwdin's projections, N1's p orbital along the axis of Vzz holds 1.61 electrons, and the two across it 1.29 each on average; N3's p orbital along the axis of Vzz holds 1.59 electrons, and the two across it 1.24 each on average; N4's p orbital along the axis of Vzz holds 1.64 electrons, and the two across it 1.30 each on average. These counts move charge from anions to cations, so they compare only between sites with like neighbours, and to about 0.03 electron. In our tests such counts followed large changes of a gradient, but not always those of about 10%.", "Where the asymmetry is near 1, Vzz's sign and axis say little."]}, "run_times": {"this_property": ["r²SCAN+rVV10 single point with electric field gradients (68 atoms, 63 k-points): 16 s on 16 vCPUs (AMD EPYC).", "r²SCAN+rVV10 single point (68 atoms, 63 k-points): 21 s on 16 vCPUs (AMD EPYC).", "Together these used 9.9 vCPU-minutes."]}}